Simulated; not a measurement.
{"formula": "Ba2Ag4SnGe3", "space_group": "P-4m2", "property": "Mössbauer parameters", "of": {"nucleus": "119Sn"}, "method": {"name": "r²SCAN", "program": "dft", "known_error": "In our tests its isomer shifts missed 27 measured ones by 0.12 mm/s on average, and its splittings were typically a quarter off, and too large for tin(II)."}, "notes": ["The parameters are for atoms at rest. Velocities are for the γ ray of 23.87 keV. The splitting has the sign of eQVzz, for the excited level's tabulated quadrupole moment Q of −132 mb (Stone, IAEA, INDC(NDS)-0833, 2021).", "The isomer shift is against CaSnO₃ or SnO₂, from the density at the nucleus by a straight line that is fitted to the measured shifts of 27 sites. How well it ranks similar crystals hasn't been tested.", "Spin–orbit coupling is left out, which can move the gradients at and beside Sn. In our tests it moved some heavy elements' by next to nothing, and Bi's in Bi₂Se₃ by over half."], "values": {"sites": {"Sn": {"isomer_shift_mm_per_s": 2.22, "quadrupole_splitting_mm_per_s": 1.47, "Vzz_1e21_V_per_m2": -17.7, "asymmetry": 0, "Vzz_axis": "along c"}}}, "structure": {"cell": {"a": 4.632, "c": 11.185}, "sites": [["Ba", "2g", 0, 0.5, 0.2405], ["Ag", "1a", 0, 0, 0], ["Ag", "1b", 0.5, 0.5, 0], ["Ag", "2g", 0, 0.5, 0.6402], ["Sn", "1c", 0.5, 0.5, 0.5], ["Ge", "1d", 0, 0, 0.5], ["Ge", "2g", 0, 0.5, 0.8773]], "relaxed_in": "r²SCAN", "starting_structure": "a calculated one from the Alexandria database"}, "ground_state": {"method": "r²SCAN", "program": "dft", "energy_above_hull_meV_per_atom": 80, "magnetic_order": "none"}, "notes_on_the_results": {"notes": ["By Löwdin's projections, Sn's valence shell holds 1.52 s and 2.78 p electrons, of which the p orbital along the axis of Vzz holds 1.10 electrons, and the two across it 0.84 each on average. These counts move charge from anions to cations, so they compare only between sites with like neighbours, and to about 0.03 electron. In our tests such counts followed large changes of a gradient, but not always those of about 10%. In a few test crystals an s electron was worth about +3.6 mm/s of shift, and a p electron −0.4."]}, "run_times": {"this_property": ["r²SCAN single point with electric field gradients (10 atoms, 1,620 k-points): 29 s on 16 vCPUs (AMD EPYC).", "r²SCAN single point with electric field gradients (10 atoms, 768 k-points): 58 s on 4 vCPUs (AMD EPYC).", "r²SCAN single point (10 atoms, 384 k-points): 44 s on 4 vCPUs (AMD EPYC).", "Together these used 15 vCPU-minutes."]}}